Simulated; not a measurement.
{"film": "amorphous In–Ga–Zn oxide (In:Ga:Zn = 4:2:3)", "defect": "one H in an oxygen vacancy", "method": "Plane-wave PAW DFT in VASP 6.6.1, with the potentials In_d, Ga_d_GW, Zn, O and H, at 450 eV, in a periodic amorphous cell of about 72 metal atoms, made self-consistent at the one k-point (¼, ¼, ¼). Each run begins with a rough one in PBEsol, which in a charged cell gives a BRMIX warning, as it starts from neutral atoms. Every run is a single point at a structure that r²SCAN relaxed in our DFT code, in a cell that a learned potential had quenched. A defect's structure is a minimum from a search about one site. It needn't be the lowest there, nor its charge the stable one. The cell has one defect for about 100 O, and a uniform background cancels any charge. Its O are matched to the perfect film's by the least movement, which also names any vacant site, and a distance from the defect is from the nearest of that site and its H. r²SCAN and LAK are meta-GGAs, and HSE06 is a screened hybrid. A shift is a core electron's binding energy, as XPS sees it, less its element's mean in the perfect cell. An initial-state shift has no hole, and is that of the depth of r²SCAN's 1s level, for the metals too. A shift with the hole comes from the cost in total energy of taking an electron from one atom's O 1s, In 3d, Ga 2p or Zn 2p shell and out of the cell, while the valence electrons relax, without spin, and the atoms and the other core electrons are held. That cost less the 1s level's depth is set against its mean over eight O, or two atoms of that metal, drawn at random from the perfect cell, and the difference is added to the initial-state shift. A defect's cell is aligned with the perfect one on the levels of the half of the atoms that lie furthest from the defect. The atoms described are any hydroxyl's O, the nearest metal to any H on metal and, where electrons are trapped, the nearby metal or pair of metals whose spheres gain most s electrons in r²SCAN. Beside an H, those must also match the metals that hold the electrons in our DFT code. If that leaves no O or no metal, the most changed one is added, which is that within 4 Å whose 1s level the defect moves most, up or down. In, Ga and Zn count as bonded to O within 2.65, 2.35 and 2.5 Å, and to H within 2.45, 2.2 and 2.25, and H to O within 1.3.", "film's_making": "The film is modelled by 6 cubic, periodic and stoichiometric cells of 168 atoms, with no surface and no hydrogen of their own. A learned potential cooled each from a melt, at 10 K/ps from 1,900 to 700 K, at no pressure. 2 more of this film's cells were dropped for beginning to crystallise. r²SCAN relaxed the cells to zero pressure, though a cube keeps a shear stress of about 1 GPa, and aged them: it put a vacancy (neutral, and +2) or a proton at each O, or a hydride beside each metal atom, relaxed, undid that and relaxed again, and kept any form that was over 0.04 eV lower with no O–O or metal–metal bond. A wider search can still find lower ones. A sputtered or ALD film isn't made so, and its structure may differ.", "known_errors": "An initial-state shift can have the wrong sign beside a defect: in our first 450 or so defects, r²SCAN's hole added 0.4 to 1.0 eV at a hydroxyl, and took 0.3 to 1.0 eV from a metal with trapped electrons, 0.2 ± 0.1 from a hydride's metal and 0.1 ± 0.2 from an O beside a vacancy. Beside a charged defect that was alone, with no free carriers, the shifts would be roughly 0.2 eV higher for each positive charge and lower for each negative one, which can be 100% of them, and that isn't added. The few drawn atoms leave the zero of the shifts with a hole unsure by about 0.04 eV, or 8% of a shift of 0.5 eV. In five defects' cells, a cutoff of 600 eV or four k-points moved r²SCAN's shifts by at most 0.01 eV, or 2% of their mean size. Between gases, such shifts were within about 5% of those of PySCF with all electrons, though each metal had only two or three gases. No larger cell was tried, and no second code has repeated a film.", "lab_check": "Against hydroxyls' measured O 1s shifts in eight crystalline hydroxides and oxyhydroxides, r²SCAN's were 14% (0.16 eV) off on average, mostly too small, which passes our bar of 25%. LAK's and HSE06's were 12% off. In amorphous InGaZnO₄, ZnGa₂O₄ and ZnAl₂O₄, seven separations of O 1s from a metal's line, less the same in that metal's own oxide, were 92% (0.23 eV) off in r²SCAN, which misses that bar, though the sources themselves scatter by 0.1 to 0.3 eV. The shifts of metal–metal bonds in GaSe and InSe had the right sign and were 33% too small, but are too few for a test. No shift at a vacancy or a hydride was checked.", "series": "XPS shifts: single H atoms in oxygen vacancies in amorphous In–Ga–Zn oxide (In:Ga:Zn = 4:2:3)", "cell": {"name": "cell 1, site 167", "atoms_with_no_defect": "In32 Ga16 Zn24 O96", "side_Å": 12.83, "film's_density_g/cm³": 6.04}, "charge": "−1", "hydrogen_is": "H on metal", "metals_about_the_vacant_site_in_the_perfect_film": "In2Ga", "atoms_within_4_Å_of_the_defect_or_described_below,_by_their_numbers_in_this_cell,_xyz_in_Å": "the vacant site: 0.16 0.26 -0.11; H 167: 0.00 0.00 0.00; In 27: -1.43 -1.02 -0.55; In 10: 0.83 0.26 1.66; O 88: 2.49 1.26 0.63; O 125: 0.46 -2.65 -0.50; O 160: -0.45 1.97 1.94; O 111: -0.64 -0.72 -2.57; O 90: -0.99 2.31 -1.55; O 105: 2.53 -0.97 -1.09; O 141: -2.51 -0.27 1.33; Ga 38: 1.33 -0.92 -2.49; O 153: -0.14 -1.29 2.80; In 11: -0.56 3.29 0.25; Ga 33: 2.19 -2.25 0.15; O 128: 1.55 1.00 -2.86; O 157: 2.31 -1.39 1.80; O 142: -3.17 0.31 -1.17; Zn 70: -2.44 1.60 1.88; O 150: -2.10 -2.74 0.41; In 30: -0.52 1.31 -3.37; Ga 35: -2.82 2.13 -1.49; O 130: -2.71 2.85 0.41; In 19: 2.73 3.24 0.35; In 7: -2.19 -1.28 3.08; O 103: 1.14 4.07 -0.79", "about_this_form": ["A wider search in r²SCAN has since found a lower form at this site and charge.", "In r²SCAN this form's highest filled level lies over the conduction edge or within 0.3 eV of it, so in a larger cell the band may take its electrons.", "Its H is bonded as at charge +1, and metals nearby trap the two further electrons. Except in Ga-rich films with no In, such forms nearly always lie over their site's form at +1 in HSE06, even with the Fermi level at the conduction edge.", "The film doesn't go back once this defect is undone, so its changes include a lasting rearrangement."], "atoms": [{"line": "O 1s of atom 88", "is": "the most changed O within 4 Å", "neighbours_(and_how_many_O_each_metal_has)": "In at 2.01 Å (5 O), In at 2.12 Å (6 O), In at 2.20 Å (5 O)", "from_the_defect_Å": 2.64, "in_the_perfect_film": "Ga at 1.87 Å (4 O), In at 2.04 Å (5 O), In at 2.19 Å (6 O)", "moved_from_there_Å": 0.34, "initial-state_shift_in_r²SCAN_eV": -0.54, "of_which_the_change_from_the_perfect_film_eV": -0.8, "shift_with_the_hole_eV": {"r²SCAN": -0.63, "LAK": -0.62, "HSE06": -0.6}}, {"line": "In 3d of atom 27", "is": "the nearest metal to an H on metal", "neighbours": "O at 2.08, 2.18, 2.27, 2.30, 2.50 and 2.60 Å; H at 1.84 Å; nearest metal Ga at 3.06 Å", "from_the_defect_Å": 1.84, "in_the_perfect_film": "O at 2.09, 2.09, 2.13, 2.28, 2.36 and 2.51 Å; nearest metal Ga at 3.09 Å", "moved_from_there_Å": 0.25, "initial-state_shift_in_r²SCAN_eV": 0.5, "of_which_the_change_from_the_perfect_film_eV": 0.45, "shift_with_the_hole_eV": {"r²SCAN": 0.27, "LAK": 0.3, "HSE06": 0.28}}, {"line": "Ga 2p of atom 38", "is": "a metal with a share of the trapped electrons", "neighbours": "O at 1.85, 1.96 and 1.98 Å; nearest metal Zn at 2.46 Å", "from_the_defect_Å": 2.91, "in_the_perfect_film": "O at 1.81, 1.82, 1.84 and 1.87 Å; nearest metal Ga at 3.01 Å", "moved_from_there_Å": 2.1, "s_electrons_gained_in_r²SCAN": 0.12, "initial-state_shift_in_r²SCAN_eV": 0.13, "of_which_the_change_from_the_perfect_film_eV": 0.13, "shift_with_the_hole_eV": {"r²SCAN": -0.55, "LAK": -0.58, "HSE06": -0.65}}], "other_atoms_within_4_Å": {"columns": "the atom (and its neighbours), its distance from the defect in Å, its initial-state shift in r²SCAN, and the change in that from the perfect film, in eV", "rows": ["In 10 (5 O and 1 H, was 5 O) 1.87 0.14 -0.08", "O 125 (InGa2Zn) 2.73 0.30 0.02", "O 160 (In3Zn) 2.73 0.20 -0.04", "O 111 (In3Ga, was In3) 2.74 0.36 0.73", "O 90 (In2Ga) 2.76 -0.32 0.19", "O 105 (Ga2Zn) 2.85 -0.29 -0.17", "O 141 (In2Zn2) 2.86 -0.07 0.07", "O 153 (In2Ga) 3.09 -0.21 -0.33", "In 11 (5 O) 3.13 0.13 -0.04", "Ga 33 (4 O) 3.15 -0.11 0.00", "O 128 (In3Ga) 3.17 -0.26 -0.68", "O 157 (In2Ga2, was In2Ga) 3.24 0.34 0.04", "O 142 (InGa2Zn) 3.39 0.23 0.08", "Zn 70 (4 O) 3.47 -0.17 0.00", "O 150 (InGaZn) 3.48 -0.19 0.10", "In 30 (6 O) 3.49 0.03 0.06", "Ga 35 (5 O) 3.78 -0.12 0.15", "O 130 (In2GaZn) 3.90 -0.02 0.06", "In 19 (5 O) 3.96 -0.02 -0.09", "In 7 (4 O) 3.99 0.33 -0.03", "O 103 (In4) 3.99 0.26 0.09"]}, "initial-state_shifts_in_r²SCAN_of_the_cell's_95_O": {"mean_change_from_the_perfect_film_of_the_14_within_4_Å_eV": -0.04, "greatest_eV": {"here": 0.67, "at_the_same_sites_in_the_perfect_film": 0.69}, "number_over_+0.8_eV": {"here": 0, "at_the_same_sites_in_the_perfect_film": 0}}, "rough_addition_to_the_shifts_beside_the_defect_if_it_were_alone,_with_no_background_or_free_carriers,_as_a_point_charge_in_the_film's_calculated_static_permittivity_eV": -0.2, "mean_seconds_for_one_hole_on_16_vCPUs,_with_the_last_two_starting_from_r²SCAN's_orbitals": {"the start in PBEsol": 223, "r²SCAN": 365, "LAK": 436, "HSE06": 2615}, "run_times": ["r²SCAN ground state, with core levels and field gradients, in VASP, 2 runs (168 atoms): 425 to 581 s each on 16 vCPUs (AMD EPYC, Intel Xeon).", "single points with a core hole in r²SCAN, then LAK, then HSE06, in VASP, 3 runs (168 atoms): 3,200 to 4,297 s each on 16 vCPUs (AMD EPYC, Intel Xeon).", "LAK ground state, with core levels and field gradients, in VASP (168 atoms): 1,356 s on 16 vCPUs (Intel Xeon).", "HSE06 ground state, with core levels and field gradients, in VASP (168 atoms): 3,020 s on 16 vCPUs (Intel Xeon)."]}